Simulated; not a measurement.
{"formula": "Cd2ZnO3", "space_group": "Imm2", "property": "surface energy and band edges", "of": {"face": "(1 1 0)", "terminations": ["half a plane of Cd, with O at 0.53 Å beneath it as cut", "half a plane of Cd, with O at 0.59 Å beneath it as cut"]}, "method": {"name": "r²SCAN on a slab, with HSE06 for the band edges that are marked so", "program": "dft", "known_error": "In our tests on ten faces, ionisation energies were on average 0.4 eV off in HSE06 and 0.8 in r²SCAN, and up to 1.1 and 1.7 too low (MgO), and seven faces' affinities 0.3 and 0.4 eV off on average, and up to 0.9 and 1.2; the surface energy is untested."}, "notes": ["The cut leaves half of one plane on each side, and a face that ends in a whole plane can have very different values.", "The cut breaks 11.1 Cd–O (2.19 to 2.20 Å) and 3.7 Zn–O (2.00 Å) bonds per nm², for the two new faces together.", "The slab's two sides differ, so its energy and stress are their means, and any pair of numbers is in the order of the terminations.", "The slab is bare and stoichiometric. A learned potential (PET-OMat) chose its cut and starting positions, from which r²SCAN relaxed it, with its middle held. A reconstruction may have been missed.", "The remaining notes are on the crystal's structure and ground state.", "The gap of an oxide of Zn, Cd, In or tetravalent Sn in r²SCAN is often half the real one."], "caution": "Some of these results are doubtful; see the notes after them.", "values": {"mean_surface_energy_J_per_m2": 1.18, "ionisation_energy_eV": [5.24, 5.79], "electron_affinity_eV": [5.01, 5.56], "ionisation_energy_hse06_eV": [5.83, 6.51], "electron_affinity_hse06_eV": [4.57, 5.25], "mean_tensile_surface_stress_averaged_over_directions_N_per_m": 0.3, "outer_atoms_move_out_from_slab_middle_A": [{"Cd": -0.29}, {"Cd": -0.46}]}, "structure": {"cell": {"a": 3.42, "b": 10.414, "c": 4.924}, "sites": [["Cd", "4d", 0, 0.3369, 0], ["Zn", "2a", 0, 0, 0.0044], ["O", "2b", 0, 0.5, 0.7157], ["O", "4d", 0, 0.1548, 0.7773]], "relaxed_in": "r²SCAN", "starting_structure": "a calculated one from the Alexandria database", "slab": {"atoms": 84, "thickness_A": 22.7, "surface_cell": {"a": 6.01, "b": 9.2, "gamma": 102.4}}}, "ground_state": {"method": "r²SCAN", "program": "dft", "energy_above_hull_meV_per_atom": 77, "magnetic_order": "none"}, "notes_on_the_results": {"notes": ["Relaxing forms new Cd–O bonds of 2.12 Å in place of severed ones.", "It moves Cd atoms by up to 1.7 Å, so the values are of a face that has rearranged, and may no longer end as it was cut.", "The surface stress isn't converged with thickness: a thinner slab gives 0.5 N/m.", "Another cut of this face gives 1.24 J/m²."]}, "run_times": {"this_property": ["The learned potential PET-OMat, first guess at the structure, which DFT may not use (6 atoms): 13 s on 4 vCPUs (Intel Xeon).", "The learned potential PET-OMat, screening and relaxations of candidate slabs, 4 runs (at most 128 atoms): from 30 s (1 face) to 6.1 min (14 faces) on 16 vCPUs, summing to 9.5 min.", "r²SCAN relaxation in a fixed cell (36 atoms, 15 k-points, cell with vacuum, 4 steps): 1.9 min on 4 vCPUs (Intel Xeon 6975P-C).", "r²SCAN relaxation in a fixed cell, 7 runs (cell with vacuum): from 12 s (18 atoms, 35 k-points, 3 steps) to 2.7 min (84 atoms, 12 k-points, 5 steps) on 16 vCPUs (AMD EPYC), summing to 9.0 min.", "r²SCAN single point, 10 runs: from 10 s (6 atoms, 360 k-points) to 2.1 min (24 atoms, 54 k-points, cell with vacuum) on 4 vCPUs, summing to 10 min.", "r²SCAN single point, 11 runs: from 29 s (60 atoms, 6 k-points, cell with vacuum) to 5.2 min (84 atoms, 54 k-points, cell with vacuum) on 16 vCPUs, summing to 19 min.", "r²SCAN single point with band energies, 4 runs (cell with vacuum): from 37 s (24 atoms, 54 k-points, bands at 37 k-points) to 3.9 min (84 atoms, 20 k-points, bands at 17 k-points) on 16 vCPUs (AMD EPYC), summing to 8.3 min.", "r²SCAN single point with band energies (6 atoms, 243 k-points, bands at 1 k-point): 16 s on 4 vCPUs (AMD EPYC).", "HSE06 single point (6 atoms, 243 k-points): 19 s on 16 vCPUs (AMD EPYC).", "HSE06 single point, 3 runs (cell with vacuum): from 2.3 min (18 atoms, 20 k-points) to 36 min (60 atoms, 6 k-points) on 16 vCPUs (AMD EPYC), summing to 54 min.", "HSE06 single point, unfinished (60 atoms, 8 k-points, cell with vacuum): 5.0 h on 16 vCPUs (AMD EPYC).", "Together these used 108 vCPU-hours.", "These runs were for 5 cuts of its faces together."]}}